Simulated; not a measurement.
{"property": "core-level binding energies and their shifts (XPS)", "surface": "α-cristobalite SiO₂(101) with 4.9 single silanols per nm²", "species": "What this step leaves on the surface.", "step": "Next cycle's ligand exchange, on α-cristobalite SiO₂(101) with 4.9 single silanols per nm²: first ZnMe₂ binds at O–H and loses Me as CH₄; then H₂O replaces the grafted group's Me with OH, releasing CH₄; and in this step HfCl₄ binds at the grafted group's O–H and loses Cl as HCl", "equation": "Zn–O–H* + HfCl₄ → Zn–O–HfCl₃* + HCl", "notation": "A star marks what is bound to the surface. The atoms before a grafted atom count the surface's hydrogens that its ligands have taken, and it may be bonded to more. Me is methyl.", "molecules": ["ZnMe₂, dimethylzinc", "H₂O, water", "HfCl₄, hafnium tetrachloride", "HCl, hydrogen chloride"], "structure_from": "r²SCAN+rVV10 in our DFT code relaxed it, after a search with a learned potential. Nothing here shows that the step occurs, and the product may have lower forms.", "series": ["Core levels after a step on α-cristobalite SiO₂(101) with 4.9 single silanols per nm²: first ZnMe₂ binds at O–H and loses Me as CH₄; then H₂O replaces the grafted group's Me with OH, releasing CH₄; and in this step MCl₄ binds at the grafted group's O–H and loses Cl as HCl, changing the central atom M", "Core levels after a step on α-cristobalite SiO₂(101) with 4.9 single silanols per nm²: first ZnMe₂ binds at O–H and loses Me as CH₄; then H₂O replaces the grafted group's Me with OH, releasing CH₄; and in this step HfL₄ binds at the grafted group's O–H and loses L as HL, changing the ligand L", "Core levels after a step on α-cristobalite SiO₂(101) with 4.9 single silanols per nm², at a grafted M–OH: HfCl₄ binds at O–H and loses Cl as HCl, changing the hydroxide or amide that is grafted beneath"], "slab": "The slab was cut from the bulk crystal, with two sheets of tetrahedra. Its lowest layers are held at the bulk's places, and their cut bonds are capped with H. Its top was annealed with the learned potential PET-MAD-S 1.6, and r²SCAN+rVV10 then chose among several forms. Here its cell has 65 O, 32 Si, 15 H, Zn, Hf and 3 Cl in all, on 1.63 nm², which makes 0.61 of the added species per nm².", "definition": "A binding energy is the energy that takes one electron out of that atom's core shell, with the other electrons relaxed and the nuclei held, as in the main line of an X-ray photoelectron spectrum (XPS). It counts from the clean face's vacuum level, with the substrate's own lines held where they are on the clean face, as spectra are aligned in practice. A measured spectrum counts from the sample's Fermi level, and so lies several eV lower, so it's the distances between the lines here, the substrate's included, that compare with one. A shift is this line less the other, so that a positive one is a higher binding energy. Its initial-state part is the change in the depth of the shell's Kohn–Sham level without a hole, and its final-state part is the rest, which is negative where the hole is better screened. Satellites, multiplets and vibrations are left out.", "method": "Plane-wave PAW DFT in VASP 6.6.1, in r²SCAN, HSE06 and PBEsol, all on that one structure, with a cutoff of 450 eV, real-space projectors, Gaussian smearing of 0.05 eV, the Γ point, and the Coulomb kernel cut off across the vacuum. The PAW files are O, Si_GW, H, Zn, Hf_sv_GW and Cl_GW. Each energy is the difference of two self-consistent total energies, with and without the hole (ΔSCF). The hole is spherical and has no spin, and the rest of the core is frozen. The runs have no spin. The electron leaves the slab. Our own classical correction turns the thin slab, with a hole in every cell, into a thick solid with one hole. It treats the hole as a charge in a layered dielectric (after Komsa and Pasquarello, Phys. Rev. Lett. 110, 095505, 2013), whose permittivity is the slab's own answer to a field in r²SCAN. With a hole the bands' fillings are held, with few or no empty bands, so VASP's warnings of too few bands and of their order are expected. The energy is minimised until a step gains under 3 meV, or for at most 16 steps (twice, if those still gain over 30), in PBEsol from the ground state's orbitals, and then in each other functional from the last one's. That aims at the state which grows out of the ground state, though where the hole pulls an empty level down, electrons can drift into it. Charges are Bader's, from critic2, and count the hole's own. They're only a rough guide to a shift, since a hole makes its atom's basin swell, and the border between two atoms of one element moves easily. So a species' gain of Bader electrons overstates what the hole draws from the slab, most of all where its atom is bonded to the surface. A bond here is a distance within about 0.4 Å of the sum of two covalent radii.", "scale": "The calculation gives only differences, so each functional is made to match one measured line of each element, which no shift depends on: Hf 4f7/2 at 14.2 eV from the Fermi level in hafnium (as given by the X-Ray Data Booklet), with HSE06 made to match r²SCAN on HfCl4 gas instead; Zn 2p3/2 at 1021.8 eV from the Fermi level in zinc (as given by the X-Ray Data Booklet), with HSE06 made to match r²SCAN on ZnMe2 gas instead; Cl 2p3/2 at 207.39 eV in HCl gas (as given by Beach, 1985); O 1s at 539.9 eV in H2O gas (as given by Ozaki et al., 2016); Si 2p3/2 at 107.1 eV in SiH4 gas (our estimate from the 107.3 eV that Ozaki et al., 2016 give for Si 2p, which we take for the doublet's centre). ", "known_errors": "Our lab check was on OH, water and small molecules on oxides, half of them on TiO₂. r²SCAN missed 14 measured shifts between two lines of one element in one sample by 0.30 eV on average, or 11% of their mean size (HSE06 by 0.31 eV and PBEsol by 0.29 eV), and by 1.1 at most, and had the right sign in 14 of the 14 of 0.2 eV or more. It missed 4 distances between lines of unlike elements by 0.34 eV on average, or 0.16% (HSE06 by 0.26 eV and PBEsol by 0.53 eV), and by 0.5 at most. That met our own marks. It had no case like this one, with such a species on this sort of substrate, so these values' errors may be larger. A transition metal's own line in a compound is less sure: r²SCAN missed 6 measured shifts of Ti, Cr, Fe and Co between gases by 0.45 eV on average, or 18% (HSE06 by 0.30 eV). The scale of Hf and Zn is set in a metallic crystal, and carries over to other materials less well. On such scales r²SCAN's binding energies of gases were off from measurements by -0.1 to +0.1 eV for Sn, -1.2 to -0.3 eV for Ti, -1.1 to -0.3 eV for Cr, +0.3 to +0.4 eV for Fe and +0.2 to +0.9 eV for Co (at most 0.3%), and no other element was tested. A distance between such a line and another element's has that error too, and shifts between like compounds should be surer. On the molecules by which we chose the PAW files, r²SCAN's shifts differed on average from those of all-electron PySCF, whose whole core relaxes, by 0.04 eV for Hf (2%; 3 molecules; 0.25 eV in the final-state part alone), 0.14 eV for Zn (6%; 3 molecules; 0.29 eV in the final-state part alone), 0.09 eV for Cl (3%; 7 molecules; 0.03 eV in the final-state part alone), 0.03 eV for O (2%; 8 molecules; 0.05 eV in the final-state part alone) and 0.18 eV for Si (7%; 6 molecules; 0.11 eV in the final-state part alone). In tests on a few insulators and semiconductors, a line moved by 0.03 eV on average and 0.16 at most with the holes twice as far apart, at the same coverage (21 holes, in PBEsol); by 0.03 eV on average and 0.10 at most with a thicker slab (9 holes, in PBEsol); by 0.01 eV on average and 0.08 at most with a finer k-mesh (15 holes, in PBEsol); by 0.03 eV on average and 0.13 at most with a cutoff of 600 eV and exact projectors (9 holes, in r²SCAN). Between our thin slabs of one compound, the distance of the substrate's own lines from each other varies by up to about 0.4 eV (0.7 in SrTiO₃). No shift of a surface species from a free molecule was checked against measurements, and such a one also has the error of the face's vacuum level. The lines are for this coverage, and include the field of the species in the other cells. In three PBEsol tests outside metals, a quarter of the coverage moved a line by 0.14 to 0.37 eV, or 14 to 27% of the species' change to the vacuum level. A line also depends on its structure: bonds 0.02 Å shorter moved one molecule's Hf 4f by 0.22 eV.", "substrate": {"about": "Its own lines are of a hole on one atom near the clean slab's middle, which is only 4 Å under its outermost atoms, moved by their initial-state shifts to the mean of that element's atoms there.", "binding_energy_eV": {"Si 2p3/2": {"r²SCAN": 108.64, "HSE06": 108.69, "PBEsol": 108.4}, "O 1s": {"r²SCAN": 537.97, "HSE06": 537.95, "PBEsol": 537.94}}, "electronic_permittivity_in_the_slab's_middle_in_r²SCAN": 2.2, "change_of_the_vacuum_level_from_the_clean_face's_in_r²SCAN_eV": 0.16}, "lines": [{"line": "Hf 4f7/2", "atom": "Hf1", "which_is": "Hf in Cl3HHfOZn, bonded to O and 3 Cl, and to O of the surface", "atoms_like_it_with_itself": 1, "bond_lengths_ang": {"O": [2.1], "Cl": [2.33, 2.36, 2.38], "surface O": [2.04]}, "height_over_the_clean_face's_outermost_heavy_atom_ang": 2.0, "binding_energy_eV": {"r²SCAN": 23.27, "HSE06": 23.29, "PBEsol": 22.85}, "shifts": [{"from": "free HfCl4's Hf bonded to 4 Cl", "eV": {"r²SCAN": -1.0, "HSE06": -0.98, "PBEsol": -1.03}, "initial-state_part_in_r²SCAN_eV": -0.4, "final-state_part_in_r²SCAN_eV": -0.6}], "in_r²SCAN": {"bader_charge_without_and_with_the_hole_e": [2.48, 2.53], "species'_gain_of_bader_electrons_with_the_hole": 0.22, "correction_for_the_hole's_images_already_included_eV": 2.28}}, {"line": "Zn 2p3/2", "atom": "Zn2", "which_is": "Zn in Cl3HHfOZn, bonded to O, and to 3 O of the surface", "atoms_like_it_with_itself": 1, "bond_lengths_ang": {"O": [1.89], "surface O": [1.82, 2.25, 2.28]}, "height_over_the_clean_face's_outermost_heavy_atom_ang": 0.2, "binding_energy_eV": {"r²SCAN": 1028.34, "HSE06": 1028.48, "PBEsol": 1028.17}, "shifts": [{"from": "free ZnMe2's Zn bonded to 2 C", "eV": {"r²SCAN": -0.35, "HSE06": -0.2, "PBEsol": -0.48}, "initial-state_part_in_r²SCAN_eV": -0.12, "final-state_part_in_r²SCAN_eV": -0.23}], "in_r²SCAN": {"bader_charge_without_and_with_the_hole_e": [1.36, 1.98], "species'_gain_of_bader_electrons_with_the_hole": 0.23, "correction_for_the_hole's_images_already_included_eV": 2.11}}, {"line": "Cl 2p3/2", "atom": "Cl3", "which_is": "Cl in Cl3HHfOZn, bonded to Hf", "atoms_like_it_with_itself": 2, "bond_lengths_ang": {"Hf": [2.36]}, "height_over_the_clean_face's_outermost_heavy_atom_ang": 4.0, "binding_energy_eV": {"r²SCAN": 204.64, "HSE06": 204.67, "PBEsol": 204.67}, "shifts": [{"from": "free HfCl4's Cl bonded to Hf", "eV": {"r²SCAN": -1.48, "HSE06": -1.48, "PBEsol": -1.47}, "initial-state_part_in_r²SCAN_eV": -0.92, "final-state_part_in_r²SCAN_eV": -0.56}], "in_r²SCAN": {"bader_charge_without_and_with_the_hole_e": [-0.64, 0.1], "species'_gain_of_bader_electrons_with_the_hole": 0.14, "range_of_the_like_atoms'_initial-state_shifts_from_this_one_eV": [0.0, 0.18], "correction_for_the_hole's_images_already_included_eV": 2.38}}, {"line": "Cl 2p3/2", "atom": "Cl4", "which_is": "Cl in Cl3HHfOZn, bonded to Hf", "atoms_like_it_with_itself": 1, "bond_lengths_ang": {"Hf": [2.33]}, "hydrogen_bonds": ["accepted from O, 2.50 Å from the H"], "height_over_the_clean_face's_outermost_heavy_atom_ang": 2.5, "binding_energy_eV": {"r²SCAN": 205.3, "HSE06": 205.33, "PBEsol": 205.29}, "shifts": [{"from": "free HfCl4's Cl bonded to Hf", "eV": {"r²SCAN": -0.83, "HSE06": -0.82, "PBEsol": -0.85}, "initial-state_part_in_r²SCAN_eV": -0.22, "final-state_part_in_r²SCAN_eV": -0.61}], "in_r²SCAN": {"bader_charge_without_and_with_the_hole_e": [-0.61, 0.11], "species'_gain_of_bader_electrons_with_the_hole": 0.12, "correction_for_the_hole's_images_already_included_eV": 2.3}}, {"line": "O 1s", "atom": "O5", "which_is": "O in Cl3HHfOZn, bonded to H, Zn and Hf", "atoms_like_it_with_itself": 1, "bond_lengths_ang": {"H": [0.96], "Zn": [1.89], "Hf": [2.1]}, "height_over_the_clean_face's_outermost_heavy_atom_ang": 1.8, "binding_energy_eV": {"r²SCAN": 538.52, "HSE06": 538.51, "PBEsol": 538.52}, "shifts": [{"from": "the substrate's own line", "eV": {"r²SCAN": 0.55, "HSE06": 0.56, "PBEsol": 0.57}, "initial-state_part_in_r²SCAN_eV": 0.67, "final-state_part_in_r²SCAN_eV": -0.12}, {"from": "free H2O's O bonded to 2 H", "eV": {"r²SCAN": -1.38, "HSE06": -1.39, "PBEsol": -1.39}, "initial-state_part_in_r²SCAN_eV": 1.25, "final-state_part_in_r²SCAN_eV": -2.63}], "in_r²SCAN": {"bader_charge_without_and_with_the_hole_e": [-1.27, null], "species'_gain_of_bader_electrons_with_the_hole": 0.17, "correction_for_the_hole's_images_already_included_eV": 2.25}}, {"line": "O 1s", "atom": "O6", "which_is": "surface O bonded to Si, and to Hf and Zn of the species", "atoms_like_it_with_itself": 1, "bond_lengths_ang": {"Si": [1.62], "species Hf": [2.04], "species Zn": [2.25]}, "height_over_the_clean_face's_outermost_heavy_atom_ang": 0.0, "binding_energy_eV": {"r²SCAN": 537.26, "HSE06": 537.26, "PBEsol": 537.29}, "shifts": [{"from": "the substrate's own line", "eV": {"r²SCAN": -0.71, "HSE06": -0.69, "PBEsol": -0.65}, "initial-state_part_in_r²SCAN_eV": 0.0, "final-state_part_in_r²SCAN_eV": -0.71}], "in_r²SCAN": {"bader_charge_without_and_with_the_hole_e": [-1.47, -0.86], "correction_for_the_hole's_images_already_included_eV": 2.13}}, {"line": "O 1s", "atom": "O7", "which_is": "surface O bonded to 2 Si, and to Zn of the species", "atoms_like_it_with_itself": 1, "bond_lengths_ang": {"Si": [1.65, 1.66], "species Zn": [2.28]}, "height_over_the_clean_face's_outermost_heavy_atom_ang": -1.7, "binding_energy_eV": {"r²SCAN": 538.66, "HSE06": 538.68, "PBEsol": 538.61}, "shifts": [{"from": "the substrate's own line", "eV": {"r²SCAN": 0.69, "HSE06": 0.72, "PBEsol": 0.66}, "initial-state_part_in_r²SCAN_eV": 0.95, "final-state_part_in_r²SCAN_eV": -0.26}], "in_r²SCAN": {"bader_charge_without_and_with_the_hole_e": [-1.61, -0.92], "correction_for_the_hole's_images_already_included_eV": 1.99}}, {"line": "O 1s", "atom": "O8", "which_is": "surface O bonded to Si, and to Zn of the species", "atoms_like_it_with_itself": 1, "bond_lengths_ang": {"Si": [1.58], "species Zn": [1.82]}, "height_over_the_clean_face's_outermost_heavy_atom_ang": -0.4, "binding_energy_eV": {"r²SCAN": 536.33, "HSE06": 536.29, "PBEsol": 536.41}, "shifts": [{"from": "the substrate's own line", "eV": {"r²SCAN": -1.64, "HSE06": -1.66, "PBEsol": -1.53}, "initial-state_part_in_r²SCAN_eV": -1.2, "final-state_part_in_r²SCAN_eV": -0.44}], "in_r²SCAN": {"bader_charge_without_and_with_the_hole_e": [-1.47, -0.82], "correction_for_the_hole's_images_already_included_eV": 2.05}}], "agreement_of_the_functionals": {"shifts_whose_sign_they_agree_on": 9, "shifts_whose_sign_they_disagree_on": 0, "their_mean_span": "0.07 eV, or 8% of the shifts' mean size"}, "clean_face's_top_atoms'_binding_energies_in_r²SCAN_eV": ["O bonded to H and Si, 0.3 Å deep: 538.52", "O bonded to 2 Si, 1.3 Å deep: 538.13", "O bonded to 2 Si, 1.9 Å deep: 538.04", "O bonded to 2 Si, 2.9 Å deep: 537.98"], "structure": {"about": "In Å, with z along the outward normal. The atoms with lines are numbered, and the rest of the species and the slab's nearest atoms follow.", "cell_ang": [[12.857, 0.0, 0.0], [-2.052, 12.692, 0.0], [0.0, 0.0, 23.0]], "atoms": ["Hf1 0.00 0.00 0.00", "Zn2 1.36 -2.34 -1.76", "Cl3 1.06 0.66 2.00", "Cl4 -1.85 -1.31 0.57", "O5 1.57 -1.39 -0.13", "O6 0.24 -0.40 -1.98", "O7 2.51 -1.92 -3.69", "O8 0.29 -3.69 -2.34", "H 2.11 -1.66 0.62", "Cl -0.84 2.16 -0.53", "Si 0.10 -4.36 -3.76", "Si 0.24 0.42 -3.39", "Si 3.91 -2.74 -3.38", "Si 1.39 -1.92 -4.90", "O 3.54 -3.33 -1.89", "H -3.20 -1.06 -1.52", "H -3.17 2.50 -1.43", "O 0.42 -0.68 -4.58", "O 1.48 1.45 -3.33", "O 0.61 -3.33 -4.94", "O 2.14 -1.67 -6.30", "O 0.97 -5.72 -3.91", "O 5.14 -1.71 -3.32", "O 4.12 -3.90 -4.47", "O -1.43 -4.80 -4.09", "O -1.13 1.20 -3.69", "H 3.60 -4.28 -1.76", "O -3.50 -0.56 -2.28", "O -3.86 2.99 -1.89"]}, "run_times": ["the ground state of a slab in VASP, in PBEsol and then r²SCAN and then HSE06, with its answer to a field (117 atoms): 3,368 s on 16 vCPUs (AMD EPYC).", "a core hole of a slab in VASP, in PBEsol and then r²SCAN and then HSE06, 8 runs (117 atoms): 818 to 1,369 s each on 16 vCPUs (AMD EPYC, Intel Xeon)."]}